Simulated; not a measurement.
{"formula": "Tl2SrNb2O7", "space_group": "C2/m", "property": "refractive index and optical absorption", "method": {"name": "r²SCAN+rVV10 by independent particles, moved to HSE06's gap, without excitons, local fields, phonons or spin–orbit coupling", "program": "dft", "known_error": "In our tests on 54 crystals with direct gaps over 1.2 eV, it missed the refractive index measured below the gap by 3% on average, while Abbe numbers were about a quarter too high, and absorption near the edge was often only half the measured."}, "notes": ["If p, d or f levels of Tl form a band edge, spin–orbit coupling mixes them, which can brighten a weak or forbidden transition, though not one that parity forbids, and can shrink the spread between polarisations.", "The onsets share the error of HSE06's gap. In our tests on 25 oxides of early transition metals to which it gave 2 to 4 eV, HSE06 missed the measured gap, mostly an edge of absorption, by 0.4 eV on average, and was usually too wide.", "Coordinates of k are in the reciprocal axes of the conventional cell.", "The remaining notes are on the crystal's structure and ground state.", "The gap in r²SCAN+rVV10 is typically 20 to 30% too narrow, by our tests."], "caution": "Some of these results are doubtful; see the notes after them.", "structure": {"cell": {"a": 5.648, "b": 5.617, "c": 11.442, "beta": 100.63}, "sites": [["Tl", "4i", 0.1884, 0, 0.3945], ["Sr", "2a", 0, 0, 0], ["Nb", "4i", 0.4152, 0, 0.8145], ["O", "2b", 0, 0.5, 0], ["O", "4i", 0.3798, 0, 0.6497], ["O", "8j", 0.1907, 0.2523, 0.8325]], "relaxed_in": "r²SCAN+rVV10", "starting_structure": "a calculated one from the Alexandria database"}, "values": {"refractive_index_at_long_wavelengths": 2.31, "electronic_permittivity": 5.33, "refractive_index_at_589_nm": 2.4, "refractive_index_at_589_nm_by_polarisation": {"at 37° from a": 2.32, "along b": 2.38, "at 26° from c": 2.49}, "birefringence_at_long_wavelengths": 0.15, "birefringence_at_589_nm": 0.173, "abbe_number": null, "onset_of_direct_absorption_at_1_per_μm_eV": 4.05, "onset_above_band_gap_eV": 1.58, "onset_of_direct_absorption_at_10_per_μm_eV": 4.21, "direct_absorption_at_589_nm_per_μm": 0, "efficiency_of_an_ideal_solar_cell_0.5_μm_thick_by_direct_absorption_percent": 0.1}, "ground_state": {"method": "r²SCAN+rVV10", "program": "dft", "energy_above_hull_meV_per_atom": 0, "magnetic_order": "none"}, "notes_on_the_results": {"notes": ["Every transition is moved up by 0.93 eV, which makes the least direct gap 3.38 eV, as in HSE06. The band gap in HSE06 is 2.47 eV, and without phonons nothing is absorbed between the two.", "The transition across r²SCAN+rVV10's least direct gap, at the zone-boundary point k = (0, 0, 0.5), is weak: its Kane energy 2|p|²/m is 0.03 eV, as a mean over polarisations. The first transition at that point whose mean Kane energy is 1 eV or more lies 1.14 eV higher.", "Direct absorption that is under 1 per μm, but can still matter in a thick piece, begins at the least direct gap of 3.38 eV.", "Some polarisation reaches 1 per μm at 4.04 eV, and at 4.24 eV all of them do, a spread of 0.21 eV. The first polarisation lies along b and the last at 29° from c, 90° apart.", "Up to 10 eV, the mean ε₂, smoothed by 0.1 eV, has peaks of 8.5 at 5.5 eV and 9.7 at 6.2 eV.", "The mean index rises by 0.0722 from 656 to 486 nm, for an Abbe number of 19.4, which doesn't count, since with phonons the crystal would absorb some of that light across its indirect gap.", "Sunlight (AM1.5G) offers 6.6 mA/cm² above the band gap of 2.47 eV, of which a film 500 nm thick on a mirror, with no reflection at its front, absorbs 0.0 by direct transitions. With only the radiative loss of a perfect absorber with that gap, a film's efficiency would be 0.1%. With so indirect a gap a real film also absorbs with a phonon's help, as silicon does, and could be far more efficient."]}, "run_times": {"this_property": ["HSE06 single point with band energies (12 atoms, 64 k-points, bands at 2 k-points): 27 s on 16 vCPUs (Intel Xeon).", "r²SCAN+rVV10 single point with independent-particle optics (12 atoms, 98 k-points, 105 bands, k·p interpolation between the k-points): 2.0 min on 4 vCPUs (Intel Xeon).", "r²SCAN+rVV10 single point with independent-particle optics (12 atoms, 98 k-points, 1 k-point for the optics, 33 empty bands): 37 s on 4 vCPUs (Intel Xeon).", "Together these used 18 vCPU-minutes."]}}